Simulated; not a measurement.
{"formula": "Sc2FeCo3", "space_group": "R-3m", "property": "magnetic ground state among collinear orders", "method": {"name": "r²SCAN", "program": "dft", "known_error": "On metals of V to Ni other than oxides and halides in our tests, it told rightly whether a magnet has a net moment or is an antiferromagnet in 82 of 96, made strong magnets' net moments 14% too large on average, and gave moments to 13 of 22 that have no magnetic order. Its competing phases and elements may have used any of our builds. Put on one zero, their energies agreed within 0.13 meV per atom in nine of ten, but about one magnetic run in fifty ended in another state."}, "notes": ["The moments are spins alone, and a site's is that within a sphere whose radius is about 0.4 of its atom's shortest bond.", "Moments that are too large can reverse the polarisation's sign, as they do in iron.", "In our tests r²SCAN made most magnetic metals' net moments too large, a few by over half. A weak moment can be several times too large, and even a large one may not be real."], "caution": "Some of these results are doubtful; see the notes after them.", "values": {"magnetic_order": "ferromagnetic", "kind_of_order_is_decided_in_this_method": true, "net_moment_μB_per_formula_unit": 5.02, "magnetisation_T": 0.7, "site_moments_μB": {"Sc": -0.48, "Fe": 2.6, "Co": 1.53}, "spin_polarisation_at_fermi_level_percent": -51, "list_of_orders": [{"order": "parallel spins", "energy_meV_per_magnetic_atom": 0}, {"order": "spins opposed in 1/6 of the Co–Fe pairs at 2.42 Å and 1/3 of the Co–Co pairs at 2.48 Å", "energy_meV_per_magnetic_atom": 119}, {"order": "spins opposed in half of the Co–Fe pairs at 2.42 Å and none of the Co–Co pairs at 2.48 Å", "energy_meV_per_magnetic_atom": 175}]}, "structure": {"cell": {"a": 4.969, "c": 11.7}, "sites": [["Sc", "6c", 0, 0, 0.3735], ["Fe", "3a", 0, 0, 0], ["Co", "9d", 0.5, 0, 0.5]], "relaxed_in": "r²SCAN", "starting_structure": "a calculated one from the Alexandria database"}, "ground_state": {"method": "r²SCAN", "program": "dft", "energy_above_hull_meV_per_atom": 0}, "notes_on_the_results": {"notes": ["By their coarse meshes of k-points, the list's energies can be several meV off.", "The polarisation is averaged over about 0.1 eV, and is negative since it favours the minority spin.", "The opposed moments on Sc are too small to count in the order's name, and over 0.5 μB they would make it ferrimagnetic.", "This is the lowest state found from 12 collinear starts. The list's distances and energies, per Fe or Co atom, are from rougher runs with fewer k-points, on the structure relaxed from parallel spins. With the two compared states relaxed and with the full k-points, the best other state lies 105 meV per Fe or Co atom higher. The list leaves out further states, from +183 up."]}}